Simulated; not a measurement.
{"formula": "Ta3Mo5", "space_group": "Immm", "property": "orbital make-up of the electronic states", "method": {"name": "r²SCAN, with Löwdin's projections of the states", "program": "our DFT code", "known_error": "In our tests on 61 crystals, our DFT code and VASP agreed within 0.05 eV on a centre and 1 point on a share nine times in ten, but another choice of orbitals often changes a share by 10 to 60% of itself, and typically moves a centre by 0.1 eV, or by 0.3 for an early metal's d and 0.7 for a metal's p."}, "notes": ["Our DFT code projects the states on free atoms' orbitals, made orthogonal by Löwdin's method, and our own script averages over energy, so counts and shares are approximate.", "A shell's centre is the mean energy of the middle 80% of its filled states, over all its element's atoms, and its marks are the means around their 10% and 90% points. Its count includes its share of the bonds, so a formally empty shell has one too.", "Energies are from the Fermi level, and states are counted down to −17 eV. A shell may have gaps between its marks, so its centre is a mean and needn't be a level. Weight in a distant band can pull a mark far out, and the centre too.", "Densities of states are of both spins, and are converged to about 5%, except beside narrow peaks and in dips. Those at the Fermi level are averaged over about 0.1 eV, so beside a steep edge they take in its tail.", "The rest of the states lies in shells that aren't named, such as most elements' outer s, or in no orbital, as between the atoms. Most metals' empty p shells aren't projected on, so their neighbours' counts and shares take in part of that weight.", "These states are calculated without spin–orbit coupling, which would split Ta 5d."], "values": {"filled_shells": {"Ta 5d": {"electrons_per_atom": 3.9, "centre_eV": -2.24, "lower_mark_eV": -4.1, "upper_mark_eV": -0.7}, "Mo 4d": {"electrons_per_atom": 5.3, "centre_eV": -2.29, "lower_mark_eV": -4.2, "upper_mark_eV": -0.7}}, "states_at_the_fermi_level_per_eV_per_atom": 0.45, "mean_states_per_eV_per_atom_in_ranges_from_the_fermi_level": {"−1.5 to 0 eV": 1.15, "−0.3 to 0 eV": 0.55, "0 to 0.3 eV": 0.4, "0 to 1.5 eV": 0.49}, "shares_at_the_fermi_level_percent": {"Mo 4d": 54, "Ta 5d": 24, "the rest": 21}, "states_at_the_fermi_level_per_eV_per_atom_of_its_element": {"Ta 5d": 0.29, "Mo 4d": 0.39}}, "structure": {"cell": {"a": 3.198, "b": 4.524, "c": 18.127}, "sites": [["Ta", "2a", 0, 0, 0], ["Ta", "4j", 0.5, 0, 0.3753], ["Mo", "2c", 0.5, 0.5, 0], ["Mo", "4i", 0, 0, 0.2474], ["Mo", "4j", 0.5, 0, 0.1287]], "relaxed_in": "r²SCAN", "starting_structure": "a calculated one from the Alexandria database"}, "ground_state": {"method": "r²SCAN", "program": "our DFT code", "energy_above_hull_meV_per_atom": 4, "magnetic_order": "none"}, "notes_on_the_results": {"notes": ["Within 1.5 eV of the Fermi level the density of states, per eV and atom and averaged over about 0.1 eV, is highest (1.80) at −1.00 eV. It stays above half of that from −2.73 to −0.48 eV, which reaches beyond those 1.5 eV. Within 1.5 eV of the Fermi level it is lowest (0.36) at +0.45 eV."]}, "run_times": {"this_property": ["Our DFT code, r²SCAN single point with density of states (8 atoms, 11×11×11 k-mesh, 21×21×21 k-mesh for the density of states): 63 s on 16 vCPUs (AMD EPYC)."]}}